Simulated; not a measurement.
{"formula": "AlTaO4", "space_group": "Pnc2", "property": "Seebeck coefficient against doping and temperature", "of": {"carriers": "holes"}, "method": {"name": "Boltzmann equation at a constant relaxation time, on HSE06's bands with spin–orbit coupling, as our own script fitted them to its levels and r²SCAN's", "program": "The DFT code and BoltzTraP2 26.3.1", "known_error": "In our only tests with gaps over 1 eV in r²SCAN, on three oxides and TiCoSb, whose gaps reach 2.2 eV, it fell short of all 14 measured coefficients, typically by a third."}, "notes": ["BoltzTraP2 interpolated the bands from 218 k-points that symmetry leaves distinct, and misses further points near the edges by about 1 meV.", "Each mass is that of one parabolic band with as many holes and the same conductivity or Seebeck coefficient.", "The values without an axis are for grains of all orientations side by side.", "While one sign of carrier conducts, the coefficient depends on how the relaxation time changes with energy, and not on its length. The second set of values has scattering in proportion to the density of states, which in doped crystals missed measurements by more, nearly always falling short, and sometimes had the wrong sign.", "Doping only moves the Fermi level in the static crystal's bands, which is crude at 10²¹ per cm³. Phonon drag and polarons are left out, and whether the crystal can be so doped or so heated isn't calculated.", "The remaining notes are on the crystal's structure and ground state.", "In a wide-gap oxide of Ti, V, Nb, Ta, Mo or W, the gap in r²SCAN is typically 0 to 15% below the measured edge of absorption, by our tests."], "caution": "Some of these results are doubtful; see the notes after them.", "values": {"net_doping_per_cm3": [1e+18, 1e+19, 1e+20, 1e+21], "seebeck_coefficient_microvolt_per_K": {"300 K": [630, 432, 239, 81], "600 K": [717, 519, 322, 141], "900 K": [771, 572, 375, 187]}, "seebeck_coefficient_with_scattering_by_density_of_states_microvolt_per_K": {"300 K": [577, 380, 193, 52], "600 K": [666, 468, 272, 94], "900 K": [713, 515, 317, 128]}, "seebeck_coefficient_by_axis_microvolt_per_K": {"a": {"300 K": [630, 432, 240, 86], "600 K": [725, 527, 331, 152], "900 K": [785, 587, 390, 204]}, "b": {"300 K": [654, 456, 265, 104], "600 K": [753, 555, 358, 172], "900 K": [813, 615, 417, 228]}, "c": {"300 K": [627, 429, 236, 75], "600 K": [709, 511, 314, 131], "900 K": [758, 559, 362, 173]}}, "conductivity_over_relaxation_time_1e18_per_ohm_m_s": {"300 K": [0.014, 0.14, 1.4, 13], "600 K": [0.013, 0.13, 1.3, 12], "900 K": [0.011, 0.11, 1.1, 10]}, "conductivity_over_relaxation_time_by_axis_1e18_per_ohm_m_s": {"a": {"300 K": [0.0082, 0.082, 0.81, 7.7], "600 K": [0.0077, 0.077, 0.77, 7.4], "900 K": [0.0072, 0.072, 0.72, 6.9]}, "b": {"300 K": [0.0035, 0.035, 0.36, 4.4], "600 K": [0.0041, 0.041, 0.42, 4.5], "900 K": [0.0044, 0.044, 0.44, 4.5]}, "c": {"300 K": [0.031, 0.31, 3.0, 27], "600 K": [0.027, 0.27, 2.6, 24], "900 K": [0.022, 0.22, 2.2, 20]}}, "fermi_level_below_the_valence_band_top_eV": {"300 K": [-0.12, -0.06, 0.0, 0.12], "600 K": [-0.31, -0.19, -0.06, 0.09], "900 K": [-0.51, -0.33, -0.15, 0.05]}, "conductivity_mass_in_electron_masses": {"300 K": [2.0, 2.0, 2.0, 2.2], "600 K": [2.2, 2.2, 2.2, 2.4], "900 K": [2.5, 2.5, 2.5, 2.7]}, "seebeck_mass_in_electron_masses": {"300 K": [2.9, 2.9, 2.9, 2.8], "600 K": [2.8, 2.8, 2.8, 2.8], "900 K": [2.9, 2.9, 2.9, 2.9]}, "highest_power_factor_over_relaxation_time_1e10_W_per_m_K2_s": {"300 K": 10, "600 K": 24, "900 K": 37}, "doping_at_that_power_factor_per_cm3": {"300 K": 4e+20, "600 K": 8e+20, "900 K": 1e+21}, "seebeck_coefficient_at_that_power_factor_microvolt_per_K": {"300 K": 141, "600 K": 154, "900 K": 187}, "gap_of_these_bands_eV": 5.2}, "structure": {"cell": {"a": 4.836, "b": 4.583, "c": 5.467}, "sites": [["Al", "2a", 0, 0, 0], ["Ta", "2b", 0.5, 0, 0.3481], ["O", "4c", 0.1715, 0.2343, 0.271], ["O", "4c", 0.3202, 0.7166, 0.5442]], "relaxed_in": "r²SCAN", "starting_structure": "a calculated one from the Alexandria database"}, "ground_state": {"method": "r²SCAN", "program": "dft", "energy_above_hull_meV_per_atom": 40, "magnetic_order": "none"}, "notes_on_the_results": {"notes": ["The bands are r²SCAN's, corrected by a fit to HSE06's own levels at 58 k-points. Near the edges the fit misses a point that is left out of it by about 4 meV, on average.", "The bands have a gap of 5.20 eV, against a gap of 4.05 eV in r²SCAN with spin–orbit coupling.", "Within 0.3 eV of their top, the valence bands have maxima at Γ (one valley).", "The highest power factor is sought among the dopings of 10¹⁷ to 10²¹ per cm³ that give the coefficient the carriers' own sign, and leave the Fermi level within 0.5 eV of the gap. At 900 K it is still rising at one of those limits.", "The remaining notes are on the crystal's structure and ground state.", "The crystal lies 40 meV per atom above another structure of this formula, a measured one (COD 9004254) in space group Pbcn."]}, "run_times": {"this_property": ["r²SCAN+SOC single point with band energies, 7 runs (12 atoms, 96 k-points): from 6 s (bands at 5 k-points) to 28 s (bands at 98 k-points) on 16 vCPUs (Intel Xeon), summing to 1.7 min.", "Gaussian-process model of a hybrid's correction to the bands, 3 runs: 2 to 5 s each on 4 vCPUs (Intel Xeon), summing to 10 s.", "HSE06+SOC single point with band energies, 2 runs (12 atoms, 36 k-points, light settings): 92 s (bands at 26 k-points) and 1.8 min (bands at 20 k-points) on 16 vCPUs (Intel Xeon).", "BoltzTraP2, band interpolation and Boltzmann transport (12 atoms, 20 bands, 218 irreducible k-points): 11 s on 4 vCPUs (Intel Xeon).", "BoltzTraP2, band interpolation and search for valleys (12 atoms, 20 bands, 218 irreducible k-points): 4 s on 4 vCPUs (Intel Xeon).", "Together these used 83 vCPU-minutes."]}}